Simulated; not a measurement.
{"formula": "AgClO4·H2O", "space_group": "Pbca", "property": "Bader charges", "method": {"name": "r²SCAN+rVV10, with Bader's analysis of the density", "program": "our DFT code", "known_error": "In our tests on over 100 crystals, our DFT code's and VASP's mean charges of an element differed by 0.01 e in the median, and by about 0.3 e at most, in perchlorates, where our DFT code's match a calculation with all the electrons."}, "notes": ["Sites are numbered by element in the order of the structure's list, and are given only where an element's atoms differ by 0.05 e or more.", "A Bader charge is not an oxidation state: in a salt it's usually smaller, and in an alloy it also counts how the atoms share the space.", "Our own script averages the atoms' charges, and gives any maximum of the density on a bond between two like atoms of a non-metal or metalloid to those atoms.", "The remaining notes are on the crystal's structure and ground state.", "r²SCAN+rVV10 puts Cu's and Ag's filled d levels too high, so such a compound's gap is typically 0.8 to 1.5 eV too narrow, and can close."], "values": {"mean_charges_e": {"Ag": 0.79, "H": 0.64, "Cl": 3.27, "O": -1.07}, "charges_of_unlike_sites_e": {"O1": -1.03, "O2": -1.05, "O3": -1.2, "O4": -1.02, "O5": -1.03}, "mean_basin_volumes_Å3": {"Ag": 18.9, "H": 1.8, "Cl": 5.4, "O": 14.5}}, "structure": {"cell": {"a": 7.435, "b": 13.096, "c": 8.24}, "sites": [["Ag", "8c", 0.1173, 0.1589, 0.2407], ["H", "8c", 0.1453, 0.6331, 0.5163], ["H", "8c", 0.1561, 0.5298, 0.4232], ["Cl", "8c", 0.1043, 0.6282, 0.8715], ["O", "8c", 0.0099, 0.1923, 0.5286], ["O", "8c", 0.011, 0.5375, 0.8206], ["O", "8c", 0.1386, 0.6029, 0.4083], ["O", "8c", 0.1583, 0.6875, 0.7291], ["O", "8c", 0.2354, 0.1009, 0.9637]], "relaxed_in": "r²SCAN+rVV10", "starting_structure": "a measured one from the Crystallography Open Database"}, "ground_state": {"method": "r²SCAN+rVV10", "program": "our DFT code", "energy_above_hull_meV_per_atom": 112, "magnetic_order": "none"}, "notes_on_the_results": {"notes": ["The remaining notes are on the crystal's structure and ground state.", "Its volume ends 7% smaller than in the measured structure from which it began. The calculation leaves out thermal and zero-point expansion."]}, "run_times": {"this_property": ["Our DFT code, r²SCAN+rVV10 single point with Bader charges (72 atoms, 48 k-points): 89 s on 16 vCPUs (Intel Xeon)."]}}